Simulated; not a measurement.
{"formula": "Ti5Ge3", "space_group": "P6_3/mcm", "property": "core-level binding energy in X-ray photoemission", "of": {"line": "Ge 3d5/2"}, "method": {"name": "HSE06 without the valence electrons' spin–orbit coupling, with a core electron lifted to the Fermi level on one atom in a supercell of 64 atoms, and the valence electrons relaxed (ΔSCF)", "program": "dft", "known_error": "In our tests without moments, this calculation in HSE06 put 15 measured lines of elements past Ti too low by 0.4 to 2.8 eV, so only differences between one element's crystals should be set against measurements."}, "notes": ["The energies are the calculation's own, with no measured line to set their scale. In the supercell, the DFT code's search for a lower state of the electrons was off. Satellites, vibrations and surfaces are left out."], "values": {"binding_energy_from_the_fermi_level_eV": 28.23, "counted_from": "the Fermi level"}, "structure": {"cell": {"a": 7.55, "c": 5.194}, "sites": [["Ti", "4d", "1/3", "2/3", 0], ["Ti", "6g", 0.251, 0, 0.25], ["Ge", "6g", 0.6109, 0, 0.25]], "relaxed_in": "r²SCAN", "starting_structure": "a measured one from the Crystallography Open Database"}, "ground_state": {"method": "r²SCAN", "program": "dft", "energy_above_hull_meV_per_atom": 0, "magnetic_order": "none"}, "notes_on_the_results": {"notes": ["The same calculation in plain r²SCAN gives 29.02 eV. Part of that difference is the core's own, and alike in all of the element's crystals."]}, "run_times": {"this_property": ["HSE06 single point (16 atoms, 96 k-points): 5.1 min on 16 vCPUs (AMD EPYC).", "HSE06 ΔSCF core-level binding energy from a ground state and a spin-polarised core-hole run (64 atoms, 24 k-points): 3.3 h on 32 vCPUs (Intel Xeon).", "r²SCAN single point (16 atoms, 96 k-points): 18 s on 4 vCPUs (AMD EPYC).", "r²SCAN ΔSCF core-level binding energy from a ground state and a spin-polarised core-hole run (64 atoms, 24 k-points): 6.0 min on 16 vCPUs (AMD EPYC).", "Together these used 108 vCPU-hours."]}}